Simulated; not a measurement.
{"formula": "Ce3Ru2Au2Si4", "space_group": "Immm", "property": "Mössbauer parameters", "of": {"nucleus": "99Ru"}, "method": {"name": "r²SCAN", "program": "dft", "known_error": "In our tests its isomer shifts missed 11 measured ones by 0.06 mm/s on average, of a range of 1.9."}, "notes": ["The parameters are for atoms at rest. Velocities are for the γ ray of 89.4 keV. The coupling is eQVzz, for the excited level's tabulated quadrupole moment Q of +231 mb (Stone, IAEA, INDC(NDS)-0833, 2021).", "The hyperfine field rests on the calculated magnetic order, leaves out its orbital and dipolar parts, which can be as large, and isn't given as a value. In our tests on two oxides, with parallel spins, it was 0.9 and 2.9 times the measured one.", "The isomer shift is against Ru metal, from the density at the nucleus by a straight line that is fitted to the measured shifts of 11 sites. Four of those are complex ions, which we calculated in salts of our own choice. We haven't compared this nucleus's calculated couplings with measured ones.", "Spin–orbit coupling is left out, which can move the gradients at and beside Ce and Au. In our tests it moved some heavy elements' by next to nothing, and Bi's in Bi₂Se₃ by over half.", "The gradients are those of the magnetic state, whose order, uneven filling of the orbitals or slight distortion can give a site a gradient or an asymmetry that the structure's symmetry forbids.", "The remaining notes are on the crystal's structure and ground state.", "r²SCAN leaves the 4f electron of trivalent Ce at the Fermi level, which can make an insulator a metal. A partly filled 4f shell has several states in r²SCAN, and a calculation can end in one that is up to 0.1 eV per atom above the lowest.", "r²SCAN can give a metal moments that are too large, or that the real one lacks, and can choose the wrong order."], "caution": "The crystal's structure or ground state is in some doubt; see the notes after the results.", "values": {"sites": {"Ru": {"isomer_shift_mm_per_s": -0.25, "quadrupole_coupling_mm_per_s": 0.55, "Vzz_1e21_V_per_m2": 7.16, "asymmetry": 0.11, "Vzz_axis": "along c", "contact_hyperfine_field_T": null}}}, "structure": {"cell": {"a": 4.236, "b": 4.268, "c": 24.302}, "sites": [["Ce", "2a", 0, 0, 0], ["Ce", "4j", 0.5, 0, 0.3473], ["Ru", "4i", 0, 0, 0.2494], ["Au", "4j", 0.5, 0, 0.1006], ["Si", "4i", 0, 0, 0.4511], ["Si", "4j", 0.5, 0, 0.2046]], "relaxed_in": "r²SCAN", "starting_structure": "a calculated one from the Open Quantum Materials Database"}, "ground_state": {"method": "r²SCAN", "program": "dft", "energy_above_hull_meV_per_atom": 0, "magnetic_order": "antiferromagnetic", "kind_of_order_is_decided_in_this_method": false}, "notes_on_the_results": {"notes": ["At Ru the calculation gives a contact hyperfine field of size 0.6 T.", "The remaining notes are on the crystal's structure and ground state.", "The magnetic order is undecided, since the lowest states are too close to rank with confidence.", "Spin–orbit coupling takes the ground state's density of states at the Fermi level from 0.57 to 0.41 per eV per atom. So large a change may come from a sharp peak, and is then unreliable."]}, "run_times": {"this_property": ["r²SCAN single point with electric field gradients, with its SCF unconverged, 2 runs (22 atoms, spin-polarised): 5.3 min (225 k-points) and 9.5 min (480 k-points) on 16 vCPUs (AMD EPYC).", "r²SCAN single point with electric field gradients (22 atoms, 480 k-points, spin-polarised): 7.3 min on 32 vCPUs (AMD EPYC).", "r²SCAN single point with electric field gradients, 3 runs (22 atoms, spin-polarised): from 5.2 min to 12 min (both of those: 225 k-points) on 16 vCPUs (AMD EPYC), summing to 26 min.", "r²SCAN single point, with its SCF unconverged (22 atoms, 225 k-points, spin-polarised): 4.7 min on 16 vCPUs (AMD EPYC).", "r²SCAN single point (22 atoms, 225 k-points, spin-polarised): 16 min on 16 vCPUs (AMD EPYC).", "Together these used 20 vCPU-hours."]}}